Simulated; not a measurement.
{"formula": "Ti3Mn2Ru", "space_group": "P4/mmm", "property": "orbital make-up of the electronic states", "method": {"name": "r²SCAN, with Löwdin's projections of the states", "program": "our DFT code", "known_error": "In our tests on 61 crystals, our DFT code and VASP agreed within 0.05 eV on a centre and 1 point on a share nine times in ten, but another choice of orbitals often changes a share by 10 to 60% of itself, and typically moves a centre by 0.1 eV, or by 0.3 for an early metal's d and 0.7 for a metal's p."}, "notes": ["Our DFT code projects the states on free atoms' orbitals, made orthogonal by Löwdin's method, and our own script averages over energy, so counts and shares are approximate.", "A shell's centre is the mean energy of the middle 80% of its filled states, over all its element's atoms, and its marks are the means around their 10% and 90% points. Its count includes its share of the bonds, so a formally empty shell has one too.", "Energies are from the Fermi level, and states are counted down to −12 eV, or −17 for Ti 3d. A shell may have gaps between its marks, so its centre is a mean and needn't be a level. Weight in a distant band can pull a mark far out, and the centre too.", "Densities of states are of both spins, and are converged to about 5%, except beside narrow peaks and in dips. Those at the Fermi level are averaged over about 0.1 eV, so beside a steep edge they take in its tail.", "The rest of the states lies in shells that aren't named, such as most elements' outer s, or in no orbital, as between the atoms. Most metals' empty p shells aren't projected on, so their neighbours' counts and shares take in part of that weight.", "The remaining notes are on the crystal's structure and ground state.", "r²SCAN can give a metal moments that are too large, or that the real one lacks, and can choose the wrong order."], "caution": "The crystal's structure or ground state is in some doubt; see the notes after the results.", "values": {"filled_shells": {"Ti 3d": {"electrons_per_atom": 2.9, "centre_eV": -1.97, "lower_mark_eV": -3.8, "upper_mark_eV": -0.5}, "Mn 3d": {"electrons_per_atom": 5.9, "centre_eV": -1.94, "lower_mark_eV": -3.2, "upper_mark_eV": -0.6}, "Ru 4d": {"electrons_per_atom": 7.4, "centre_eV": -2.82, "lower_mark_eV": -4.2, "upper_mark_eV": -1.3}}, "states_at_the_fermi_level_per_eV_per_atom": 0.62, "mean_states_per_eV_per_atom_in_ranges_from_the_fermi_level": {"−1.5 to 0 eV": 1.07, "−0.3 to 0 eV": 0.68, "0 to 0.3 eV": 0.61, "0 to 1.5 eV": 0.79}, "shares_at_the_fermi_level_percent": {"Mn 3d": 43, "Ti 3d": 37, "Ru 4d": 4, "the rest": 16}, "states_at_the_fermi_level_per_eV_per_atom_of_its_element": {"Ti 3d": 0.45, "Mn 3d": 0.79, "Ru 4d": 0.16}}, "structure": {"cell": {"a": 3.038, "c": 9.117}, "sites": [["Ti", "1a", 0, 0, 0], ["Ti", "2g", 0, 0, 0.3316], ["Mn", "2h", 0.5, 0.5, 0.1636], ["Ru", "1d", 0.5, 0.5, 0.5]], "relaxed_in": "r²SCAN", "starting_structure": "a calculated one from the Alexandria database"}, "ground_state": {"method": "r²SCAN", "program": "our DFT code", "energy_above_hull_meV_per_atom": 0, "magnetic_order": "ferrimagnetic", "kind_of_order_is_decided_in_this_method": false}, "notes_on_the_results": {"notes": ["Within 1.5 eV of the Fermi level the density of states, per eV and atom and averaged over about 0.1 eV, is highest (1.55) at −1.35 eV. Within 1.5 eV of the Fermi level it is lowest (0.57) at +0.35 eV.", "The remaining notes are on the crystal's structure and ground state.", "The magnetic order is undecided, since the lowest states are too close to rank with confidence."]}, "run_times": {"this_property": ["Our DFT code, r²SCAN single point with density of states (6 atoms, 576 k-points, 3,872-point k-mesh for the density of states, spin-polarised): 29 s on 16 vCPUs (AMD EPYC)."]}}